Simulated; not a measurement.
{"formula": "Ni3InSnSe2", "space_group": "R-3m", "property": "Mössbauer parameters", "of": {"nucleus": "119Sn"}, "method": {"name": "r²SCAN", "program": "dft", "known_error": "In our tests its isomer shifts missed 27 measured ones by 0.12 mm/s on average, and its splittings were typically a quarter off, and too large for tin(II)."}, "notes": ["The parameters are for atoms at rest. Velocities are for the γ ray of 23.87 keV. The splitting has the sign of eQVzz, for the excited level's tabulated quadrupole moment Q of −132 mb (Stone, IAEA, INDC(NDS)-0833, 2021).", "The isomer shift is against CaSnO₃ or SnO₂, from the density at the nucleus by a straight line that is fitted to the measured shifts of 27 sites. How well it ranks similar crystals hasn't been tested.", "Spin–orbit coupling is left out, which can move the gradients at and beside In and Sn. In our tests it moved some heavy elements' by next to nothing, and Bi's in Bi₂Se₃ by over half."], "structure": {"cell": {"a": 5.442, "c": 13.991}, "sites": [["Ni", "9d", 0.5, 0, 0.5], ["In", "3a", 0, 0, 0], ["Sn", "3b", 0, 0, 0.5], ["Se", "6c", 0, 0, 0.2849]], "relaxed_in": "r²SCAN", "starting_structure": "a calculated one, made by putting other elements into a structure from the Materials Project or the Crystallography Open Database and relaxing it with the learned potential PET-OMat"}, "values": {"sites": {"Sn": {"isomer_shift_mm_per_s": 2.46, "quadrupole_splitting_mm_per_s": -3.03, "Vzz_1e21_V_per_m2": 36.5, "asymmetry": 0, "Vzz_axis": "along c (towards a neighbouring Se)"}}}, "ground_state": {"method": "r²SCAN", "program": "dft", "energy_above_hull_meV_per_atom": 64, "magnetic_order": "none"}, "notes_on_the_results": {"notes": ["By Löwdin's projections, Sn's valence shell holds 1.68 s and 2.49 p electrons, of which the p orbital along the axis of Vzz holds 0.54 electrons, and the two across it 0.98 each on average. These counts move charge from anions to cations, so they compare only between sites with like neighbours, and to about 0.03 electron. In our tests such counts followed large changes of a gradient, but not always those of about 10%. In a few test crystals an s electron was worth about +3.6 mm/s of shift, and a p electron −0.4."]}, "run_times": {"this_property": ["r²SCAN single point with electric field gradients (7 atoms, 15×15×15 k-mesh): 17 s on 16 vCPUs (AMD EPYC).", "r²SCAN single point with electric field gradients (7 atoms, 12×12×12 k-mesh): 28 s on 4 vCPUs (AMD EPYC).", "r²SCAN single point (7 atoms, 9×9×9 k-mesh): 21 s on 4 vCPUs (AMD EPYC).", "Together these used 7.8 vCPU-minutes."]}}